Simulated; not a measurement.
{"formula": "CsCoS2", "space_group": "C2/m", "property": "effective masses", "method": {"name": "r²SCAN+rVV10 without spin–orbit coupling or phonons, as the bare bands' conductivity masses, averaged over each edge's carriers at 300 K", "program": "The DFT code and BoltzTraP2 26.3.1"}, "notes": ["A carrier's mass is the harmonic mean over directions.", "The distance to the next band is the least at one k-point, among the states within 0.1 eV of the edge.", "The moments are held in their order, which a real crystal may have lost at 300 K. Another order, even of nearly the same energy, can halve or double a heavy mass.", "Values are capped at 50 mₑ. A heavier mass is only rough, and the interpolation's noise can make it far too light.", "The remaining notes are on the crystal's structure and ground state.", "r²SCAN's large moments can open a gap in a chalcogenide or pnictide of Fe, Co or Ni that is really a metal, as FeSe is, though a real gap may also be over twice as wide.", "r²SCAN+rVV10 can choose the wrong magnetic order, or give one to a crystal that really has none."], "caution": "Some of these results are doubtful; see the notes after them.", "structure": {"cell": {"a": 13.045, "b": 5.381, "c": 7.025, "beta": 117.68}, "sites": [["Cs", "4i", 0.1717, 0, 0.6489], ["Co", "4g", 0, 0.252, 0], ["S", "4i", 0.1491, 0, 0.1216], ["S", "4i", 0.4851, 0, 0.7419]], "relaxed_in": "r²SCAN+rVV10", "starting_structure": "a calculated one from the Alexandria database"}, "values": {"electron_mass_mₑ": 3.2, "electron_masses_by_direction_mₑ": {"along b": 2.0, "at 4° from c": 3.0, "at 4° from the normal to the bc plane": 11}, "electron_density_of_states_mass_mₑ": 3.5, "effective_density_of_conduction_states_at_300_K_per_cm3": 1.6e+20, "distance_to_the_next_conduction_band_of_its_spin_eV": 0.0, "hole_mass_mₑ": 2.5, "hole_masses_by_direction_mₑ": {"along b": 1.1, "at 2° from c": 4.1, "at 2° from the normal to the bc plane": "over 50"}, "hole_density_of_states_mass_mₑ": 4.9, "effective_density_of_valence_states_at_300_K_per_cm3": 2.7e+20, "distance_to_the_next_valence_band_of_its_spin_eV": 0.0}, "ground_state": {"method": "r²SCAN+rVV10", "program": "dft", "energy_above_hull_meV_per_atom": 14, "magnetic_order": "antiferromagnetic"}, "notes_on_the_results": {"notes": ["Holes: 1.07 mₑ along b, 4.11 at 2° from c and 54 at 2° from the normal to the bc plane, with a harmonic mean of 2.51. Their density-of-states mass, with all bands and valleys, is 4.86 mₑ. At the edge's own wavevector, the next band of its spin lies 0.12 eV lower. Among the states within 0.1 eV of the edge, that vertical distance falls to zero.", "The gap of these bands, 0.11 eV, is well under HSE06's, 1.85, but HSE06 can overstate the gaps of such compounds, so either may be the nearer.", "The real crystal may be a metal, without these band edges.", "The magnetic cell is twice as large as the crystal's primitive cell. That folds the bands, so the next band can be the same one, brought from another wavevector.", "The remaining notes are on the crystal's structure and ground state.", "The crystal's relaxation began in space group C2/c with 8 atoms in the primitive cell, and didn't keep that symmetry.", "The pattern of the opposed spins is in doubt, since the order that was lowest in rougher runs seems to lack a change of structure by which the ground state gained."], "on_the_method": {"known_error": "We have no test on magnets or on bands as narrow as its electrons', whose masses depend strongly on the functional, and whose real carriers often hop as small polarons."}}, "run_times": {"this_property": ["r²SCAN+rVV10 single point with band energies, 6 runs (16 atoms, 112 k-points, spin-polarised): from 29 s (bands at 1 k-point) to 92 s (bands at 279 k-points) on 16 vCPUs (Intel Xeon), summing to 6.9 min.", "BoltzTraP2, band interpolation and Boltzmann transport (16 atoms, 12 bands, 577 irreducible k-points): 9 s on 4 vCPUs (AMD EPYC).", "Together these used 1.9 vCPU-hours."]}}